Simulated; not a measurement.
{"series": "Core levels of the products of the adsorption of butyl compounds, BuX, on bare W(110)", "what_changes": "the head group X", "about": "These values are gathered from the members' own records, and the series may have further members that aren't given here. A pair of members is compared in the methods that have both. The methods disagree on it if two put it in opposite orders, each by more than any stated margin, and it's otherwise too close to tell if one is within that margin. Signs are counted likewise. A percentage is null where the mean size is within the margin. Agreement between methods doesn't show that they're right.", "quantities": [{"quantity": "shift of the named atom's line from the free molecule's, in eV", "methods_and_checks": ["Plane-wave PAW DFT in VASP 6.6.1, as the difference of total energies with and without a core hole, corrected on a surface for the hole's periodic images. Each functional takes the same structure, which r²SCAN+rVV10 in our DFT code relaxed, mostly from a learned potential's proposal. Each element's binding energies are tied to one measured line, so the functionals' agreement on their size shows little, and it's their changes between members that test them. The runs have a frozen core, and on our test molecules r²SCAN's 2p shifts of Al, Si, P and S were on average 6 to 7% larger than all-electron PySCF's, by up to 0.6 eV, and some metals' were off by as large a share or more. A small shift whose initial- and final-state parts nearly cancel can be off by a larger one. A member with unlike atoms of an element gives the sort that its note names. Unless the quantity names an element, that atom can be of another element from one member to the next, as the one that binds comes first. Outside metals each face has its own zero, its vacuum level, so a change of binding energy between faces includes that of their potentials, and spectra wouldn't show it as it stands. Members can differ in their site and coverage, and their own records have the known errors."], "members": [{"member": "BuSH", "note": "2p3/2 of S in C4H9S, bonded to C, and to 3 W of the surface; counted from free BuSH's S bonded to H and C; its sort is unchecked against measurements", "r²SCAN": -1.17, "RPBE": -1.34, "PBEsol": -1.12}, {"member": "BuPO3H2", "note": "2p3/2 of P in C4H10O2P, bonded to 2 O and C, and to W of the surface; counted from free BuPO3H2's P bonded to 3 O and C; its sort is unchecked against measurements", "r²SCAN": -2.51, "RPBE": -2.55, "PBEsol": -2.37}], "agreement": {"margin": 0.1, "all methods": {"on_each_member's_sign": {"agree": 2, "disagree": 0}, "on_each_pair's_order": {"agree": 1, "disagree": 0}}, "RPBE against r²SCAN": {"on_each_member's_sign": {"agree": 2, "disagree": 0}, "on_each_pair's_order": {"agree": 1, "disagree": 0}, "mean_difference": -0.105, "mean_absolute_difference_as_percent_of_the_mean_size": 5.7, "mean_absolute_difference_in_changes_between_members_as_percent_of_their_mean_size": 9.7}, "PBEsol against r²SCAN": {"on_each_member's_sign": {"agree": 2, "disagree": 0}, "on_each_pair's_order": {"agree": 1, "disagree": 0}, "mean_difference": 0.095, "mean_absolute_difference_as_percent_of_the_mean_size": 5.2, "mean_absolute_difference_in_changes_between_members_as_percent_of_their_mean_size": 6.7}}}, {"quantity": "C 1s binding energy from the Fermi level, in eV", "methods_and_checks": ["Plane-wave PAW DFT in VASP 6.6.1, as the difference of total energies with and without a core hole, corrected on a surface for the hole's periodic images. Each functional takes the same structure, which r²SCAN+rVV10 in our DFT code relaxed, mostly from a learned potential's proposal. Each element's binding energies are tied to one measured line, so the functionals' agreement on their size shows little, and it's their changes between members that test them. The runs have a frozen core, and on our test molecules r²SCAN's 2p shifts of Al, Si, P and S were on average 6 to 7% larger than all-electron PySCF's, by up to 0.6 eV, and some metals' were off by as large a share or more. A small shift whose initial- and final-state parts nearly cancel can be off by a larger one. A member with unlike atoms of an element gives the sort that its note names. Unless the quantity names an element, that atom can be of another element from one member to the next, as the one that binds comes first. Outside metals each face has its own zero, its vacuum level, so a change of binding energy between faces includes that of their potentials, and spectra wouldn't show it as it stands. Members can differ in their site and coverage, and their own records have the known errors."], "members": [{"member": "BuSH", "note": "1s of C in C4H9S, bonded to 2 H, C and S; its sort is unchecked against measurements", "r²SCAN": 284.93, "RPBE": 284.92, "PBEsol": 284.96}, {"member": "BuPO3H2", "note": "1s of C in C4H10O2P, bonded to 2 H, C and P; its sort is unchecked against measurements", "r²SCAN": 284.8, "RPBE": 284.85, "PBEsol": 284.87}], "agreement": {"margin": 0.1, "all methods": {"on_each_member's_sign": {"agree": 2, "disagree": 0}, "on_each_pair's_order": {"agree": 0, "disagree": 0, "too_close_to_tell": 1}}, "RPBE against r²SCAN": {"on_each_member's_sign": {"agree": 2, "disagree": 0}, "on_each_pair's_order": {"agree": 0, "disagree": 0, "too_close_to_tell": 1}, "mean_difference": 0.02, "mean_absolute_difference_as_percent_of_the_mean_size": 0.0, "mean_absolute_difference_in_changes_between_members_as_percent_of_their_mean_size": 46.2}, "PBEsol against r²SCAN": {"on_each_member's_sign": {"agree": 2, "disagree": 0}, "on_each_pair's_order": {"agree": 0, "disagree": 0, "too_close_to_tell": 1}, "mean_difference": 0.05, "mean_absolute_difference_as_percent_of_the_mean_size": 0.0, "mean_absolute_difference_in_changes_between_members_as_percent_of_their_mean_size": 30.8}}}, {"quantity": "shift from the substrate's own line, of a surface atom that the species has changed, in eV", "methods_and_checks": ["Plane-wave PAW DFT in VASP 6.6.1, as the difference of total energies with and without a core hole, corrected on a surface for the hole's periodic images. Each functional takes the same structure, which r²SCAN+rVV10 in our DFT code relaxed, mostly from a learned potential's proposal. Each element's binding energies are tied to one measured line, so the functionals' agreement on their size shows little, and it's their changes between members that test them. The runs have a frozen core, and on our test molecules r²SCAN's 2p shifts of Al, Si, P and S were on average 6 to 7% larger than all-electron PySCF's, by up to 0.6 eV, and some metals' were off by as large a share or more. A small shift whose initial- and final-state parts nearly cancel can be off by a larger one. A member with unlike atoms of an element gives the sort that its note names. Unless the quantity names an element, that atom can be of another element from one member to the next, as the one that binds comes first. Outside metals each face has its own zero, its vacuum level, so a change of binding energy between faces includes that of their potentials, and spectra wouldn't show it as it stands. Members can differ in their site and coverage, and their own records have the known errors."], "members": [{"member": "BuSH", "note": "4f7/2 of surface W bonded to H and 10 W, and to S of the species; its sort is unchecked against measurements", "r²SCAN": -0.12, "RPBE": -0.13, "PBEsol": -0.13}, {"member": "BuPO3H2", "note": "4f7/2 of surface W bonded to 10 W, and to O of the species; its sort is unchecked against measurements", "r²SCAN": -0.02, "RPBE": -0.03, "PBEsol": -0.02}], "agreement": {"margin": 0.1, "all methods": {"on_each_member's_sign": {"agree": 1, "disagree": 0, "too_close_to_tell": 1}, "on_each_pair's_order": {"agree": 0, "disagree": 0, "too_close_to_tell": 1}}, "RPBE against r²SCAN": {"on_each_member's_sign": {"agree": 1, "disagree": 0, "too_close_to_tell": 1}, "on_each_pair's_order": {"agree": 0, "disagree": 0, "too_close_to_tell": 1}, "mean_difference": -0.01, "mean_absolute_difference_as_percent_of_the_mean_size": null, "mean_absolute_difference_in_changes_between_members_as_percent_of_their_mean_size": null}, "PBEsol against r²SCAN": {"on_each_member's_sign": {"agree": 1, "disagree": 0, "too_close_to_tell": 1}, "on_each_pair's_order": {"agree": 0, "disagree": 0, "too_close_to_tell": 1}, "mean_difference": -0.005, "mean_absolute_difference_as_percent_of_the_mean_size": null, "mean_absolute_difference_in_changes_between_members_as_percent_of_their_mean_size": null}}}]}